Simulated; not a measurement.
{"formula": "SrCd(SO4)2", "space_group": "P-3", "property": "orbital make-up of the electronic states", "method": {"name": "r²SCAN, with Löwdin's projections of the states", "program": "our DFT code", "known_error": "In our tests on 61 crystals, our DFT code and VASP agreed within 0.05 eV on a centre and 1 point on a share nine times in ten, but another choice of orbitals often changes a share by 10 to 60% of itself, and typically moves a centre by 0.1 eV, or by 0.3 for an early metal's d and 0.7 for a metal's p."}, "notes": ["Our DFT code projects the states on free atoms' orbitals, made orthogonal by Löwdin's method, and our own script averages over energy, so counts and shares are approximate.", "A shell's centre is the mean energy of the middle 80% of its filled states, over all its element's atoms, and its marks are the means around their 10% and 90% points. Its count includes its share of the bonds, so a formally empty shell has one too.", "What a shell has below the lowest energy that is counted, as in the 2s bands of N, O and F, is left out, so its count can be short.", "In our tests against measurement (in arXiv:1505.05245 and arXiv:2007.11150), r²SCAN put the d states of Zn and Cd 1.6 to 3.2 eV too high.", "Energies are from the valence-band top, and states are counted down to −12 eV, or −17 for Cd 4d. A shell may have gaps between its marks, so its centre is a mean and needn't be a level. Weight in a distant band can pull a mark far out, and the centre too.", "The shares of the highest filled and the lowest empty state are means over any states that are degenerate with them. Those within 0.3 eV can differ, since a flatter band nearby can outweigh that state.", "The empty d shell of Sr is projected on for the shares, and not for the counts.", "The d shell of Sr is wide enough to take in part of the neighbours' states, so its weight in the filled states can be too high.", "The remaining notes are on the crystal's structure and ground state.", "The gap in r²SCAN is typically 20 to 30% too narrow, by our tests."], "caution": "Some of these results are doubtful; see the notes after them.", "values": {"filled_shells": {"Cd 4d": {"electrons_per_atom": 10.0, "centre_eV": -5.79, "lower_mark_eV": -7.3, "upper_mark_eV": -3.9}, "S 3p": {"electrons_per_atom": 1.2, "centre_eV": -5.89, "lower_mark_eV": -7.3, "upper_mark_eV": -3.6}, "O 2p": {"electrons_per_atom": 5.0, "centre_eV": -2.69, "lower_mark_eV": -6.9, "upper_mark_eV": -0.3}}, "shares_within_0.3_eV_of_the_valence_band_top_percent": {"O 2p": 96, "Cd 4d": 2, "Sr 4d": 1, "the rest": 1}, "shares_within_0.3_eV_of_the_conduction_band_bottom_percent": {"O 2p": 8, "the rest": 91}, "shares_of_the_highest_filled_state_percent": {"O 2p": 97, "Cd 4d": 2, "the rest": 1}, "shares_of_the_lowest_empty_state_percent": {"O 2p": 6, "the rest": 94}}, "structure": {"cell": {"a": 5.024, "c": 7.526}, "sites": [["Sr", "1a", 0, 0, 0], ["Cd", "1b", 0, 0, 0.5], ["S", "2d", "1/3", "2/3", 0.2299], ["O", "2d", "1/3", "2/3", 0.0337], ["O", "6g", 0.089, 0.3615, 0.2919]], "relaxed_in": "r²SCAN", "starting_structure": "a calculated one from the Alexandria database"}, "ground_state": {"method": "r²SCAN", "program": "our DFT code", "energy_above_hull_meV_per_atom": 35, "magnetic_order": "none"}, "notes_on_the_results": {"notes": ["The rest of the states lies in shells that aren't named, such as most elements' outer s, or in no orbital, as between the atoms. At the conduction-band bottom it is so large that the named shells are a poor description. Most metals' empty p shells aren't projected on, so their neighbours' counts and shares take in part of that weight."]}, "run_times": {"this_property": ["Our DFT code, r²SCAN single point with density of states, 2 runs (12 atoms, 144 k-points, 1,352-point k-mesh for the density of states): 13 to 19 s each on 16 vCPUs (Intel Xeon).", "Of these, the runs added for the analysis of the shells (methods run: r²SCAN) used 5.1 vCPU-minutes.", "Of these, the runs added for the analysis of the band edges (methods run: r²SCAN) used 3.5 vCPU-minutes.", "A calculation may also rest on runs that weren't added for it."]}}